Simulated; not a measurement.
{"formula": "Ca2BiSbO6", "space_group": "R-3", "property": "large polarons", "method": {"name": "r²SCAN, by Fröhlich's model and Feynman's solution of it, from the band masses, the Born charges and the vibrations at Γ", "program": "dft", "known_error": "In our tests on six simple semiconductors and halides, the electrons' coupling lay within 20% of the value that follows from measurements in five (listed by Devreese, arXiv:cond-mat/0004497) and was half of it in CuCl (whose measured phonon we took from memory), and holes, edges of d or f bands and compounds of Pb, Bi or Po weren't tested."}, "notes": ["Spin–orbit coupling is left out. Where an edge is made of the levels of Bi or Sb, other than s levels, it can change that carrier's mass severalfold, and the other values change with the mass.", "Masses are in electron masses, at the polar phonons' energy from each band edge, and α is the Fröhlich coupling. The model leaves out short-range forces, which can trap a carrier whatever its α.", "Here k is in the reciprocal vectors of the cell that is given.", "The remaining notes are on the crystal's structure and ground state.", "With spin–orbit coupling a gap in r²SCAN is usually too narrow, so it needn't be nearer the real one than the gap without."], "structure": {"cell": {"a": 5.875, "c": 14.126}, "sites": [["Ca", "6c", 0, 0, 0.2755], ["Bi", "3a", 0, 0, 0], ["Sb", "3b", 0, 0, 0.5], ["O", "18f", 0.0304, 0.287, 0.5842]], "relaxed_in": "r²SCAN", "starting_structure": "a calculated one from the Alexandria database"}, "values": {"electron_frohlich_coupling": 2.14, "electron_polaron_binding_meV": 134, "electron_polaron_mass_m_e": 0.94, "hole_frohlich_coupling": 4.42, "hole_polaron_binding_meV": 286, "hole_polaron_mass_m_e": null, "mean_longitudinal_polar_phonon_meV": 61}, "ground_state": {"method": "r²SCAN", "program": "dft", "energy_above_hull_meV_per_atom": 56, "magnetic_order": "none"}, "notes_on_the_results": {"notes": ["ε∞ is 4.51 and ε₀ is 23.1, and 1/ε∞ − 1/ε₀, as a mean over directions, is 0.179. The longitudinal polar modes that screen most lie between 27 and 84 meV. One mean stands for them only roughly.", "Electrons, at the zone-boundary point k = (0.5, 0, 0.5): the conductivity mass is 0.62, and α uses ⟨√m⟩² = 0.61. Summed over the polar modes, α is 2.14, and with a mean phonon of 61 meV the length √(ħ/2mω) is 10.1 Å. The polaron is bound by 134 meV, and its mass is 0.94.", "Holes, at the zone-boundary point k = (0, 0.5, 1): the conductivity mass is 2.1, and α uses ⟨√m⟩² = 2.6. Summed over the polar modes, α is 4.42, and with a mean phonon of 61 meV the length √(ħ/2mω) is 4.9 Å. The polaron is bound by 286 meV, and its mass is 9.9. With the band's anisotropy, the coupling adds to the polaron's mass, to first order, as α = 6.38 would in a round band. By direction and band, the masses run from about 0.81 to 13 or more, so one mass stands for them only roughly. The polaron's mass counts as no value, since at so strong a coupling it rises steeply with any error in α, and the carrier may trap itself.", "Each band within 0.12 eV of an edge is calculated out to 0.4 Å⁻¹ from it, and interpolated smoothly between the calculated directions. The conductivity mass is from the carriers' mean squared speed in those bands, by Boltzmann's weights. Their kT is set to two fifths of the phonons' energy, so that a parabolic band's current would be carried at that energy.", "For the coupling and the range of masses, a band is taken as a parabola in each direction, which understates α and the polaron's mass where it flattens further out. Where it doesn't reach the phonons' energy, the parabola is fitted where it comes nearest to that, and is rough. In the coupling, a split-off band counts by its Boltzmann factor at 300 K, or is left out if it's over 0.04 eV away and flat in some direction. A polaron's mass is the conductivity mass times the factor that Feynman's whole solution gives for the ellipsoid that best fits its band.", "The remaining notes are on the crystal's structure and ground state.", "Without spin–orbit coupling, a wide gap in r²SCAN of an oxide of Bi is typically within about 10% of the measured edge of absorption."]}, "run_times": {"this_property": ["r²SCAN DFPT Γ-point phonons, permittivity and Born charges with their ground state (10 atoms, 4×4×4 k-mesh, further k-points of its own for the field's response): 28 s on 16 vCPUs (Intel Xeon).", "r²SCAN single point with band energies, 2 runs (10 atoms, 4×4×4 k-mesh, bands at 189 k-points): 9 to 11 s each on 16 vCPUs (Intel Xeon).", "r²SCAN single point with band energies (10 atoms, 4×4×4 k-mesh, bands at 10 k-points): 9 s on 4 vCPUs (Intel Xeon).", "Together these used 13 vCPU-minutes."]}}